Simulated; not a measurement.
{"formula": "Bi2Se3", "space_group": "R-3m", "property": "sound speeds, the Debye temperature, and rough estimates of the thermal conductivity", "method": {"name": "Christoffel's equation for sound, starting from the crystal as relaxed in LAK", "program": "VASP 6.6.1", "run_in": "LAK", "by_quantity": ["Debye temperature, longitudinal speed of sound, transverse speed of sound: LAK, from the elastic constants"], "in_general": "The elastic constants, from strained cells in the ground state's own method, give the speeds and the Debye temperature. Cahill's model gives the conductivity of a glass, and Slack's formula a rough one for the crystal, with no scattering calculated and the anharmonicity guessed from Poisson's ratio. In our test on 51 measured crystals, with r²SCAN's elastic constants, Slack's was typically off by a factor of 2.6, either way. The ground state's own program gives the stresses. Our own scripts fit the elastic constants to them, and apply the published formulas.", "caveats": ["LAK has no long-range dispersion forces, so any speed that rests on contacts between neutral layers, chains or molecules is unsure."]}, "notes": ["LAK has no long-range dispersion forces, so any speed that rests on contacts between neutral layers, chains or molecules is unsure."], "values": {"longitudinal_sound_speed_of_a_polycrystal_in_km/s": 2.66, "shear_sound_speed_of_a_polycrystal_in_km/s": 1.53, "Debye_mean_of_the_sound_speeds_in_km/s": 1.61, "highest_sound_speed_in_any_direction_in_km/s": 3.34, "lowest_sound_speed_in_any_direction_in_km/s": 1.16, "acoustic_impedance_of_a_polycrystal_in_MRayl": 18.1, "Debye_temperature_from_the_elastic_constants_in_K": 151, "least_lattice_thermal_conductivity_at_300_K_by_Cahill's_model_in_W/(m_K)": 0.31, "lattice_thermal_conductivity_at_300_K_by_Slack's_formula_in_W/(m_K)": 2.2}, "structure": {"cell": {"a": 4.263, "c": 30.432}, "sites": [["Bi", "6c", 0, 0, 0.3988], ["Se", "3a", 0, 0, 0], ["Se", "6c", 0, 0, 0.2175]], "relaxed_in": "LAK", "starting_structure": "a measured one from the Crystallography Open Database"}, "notes_on_the_results": {"notes": ["Sound, from the elastic constants by VASP's LAK: in a polycrystal 2.66 km/s lengthwise and 1.53 in shear, from a bulk modulus of 27.1 GPa, a shear modulus of 15.8 GPa and a density of 6.81 g/cm³. Its acoustic impedance is 18.1 MRayl.", "The three waves' speeds in km/s are 3.31, 2.04 and 1.16 along a; 2.00, 1.26 and 1.26 along c. Over all directions they range from 1.16 to 3.34.", "Debye temperature: 151 K, from a mean speed of 1.61 km/s, which is over the single crystal's directions and weights the slowest waves most.", "Cahill's model gives 0.31 W/(m K) at 300 K for the conductivity that its lattice would have as a glass, which is roughly the least that it could have.", "Slack's formula gives 2.2 W/(m K) at 300 K, for 5 atoms in the primitive cell and a Grüneisen parameter of 1.52, which is only guessed from Poisson's ratio, 0.25. No scattering of phonons was calculated."]}, "run_times": {"this_calculation": ["The learned potential PET-OMat, finite-difference Hessian to precondition DFT's relaxation, 5 runs (5 atoms): 8 to 11 s each on 4 vCPUs (Intel Xeon), summing to 46 s.", "VASP, LAK relaxation in a fixed cell for the elastic constants, 4 runs (5 atoms, 121 k-points): from 1.7 min (3 steps) to 5.2 min (4 steps) on 16 vCPUs, summing to 12 min.", "VASP, LAK relaxation in a fixed cell for the elastic constants (5 atoms, 121 k-points, 2 steps): 1.9 min on 4 vCPUs (AMD EPYC).", "Together these used 3.4 vCPU-hours."]}}